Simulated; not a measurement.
{"series": "Core levels after adsorption of InCl3 on α-Al₂O₃(0001)", "what_changes": "how the surface is ended", "about": "These values are gathered from the members' own records, and the series may have further members that aren't given here. A pair of members is compared in the methods that have both. The methods disagree on it if two put it in opposite orders, each by more than any stated margin, and it's otherwise too close to tell if one is within that margin. Signs are counted likewise. A percentage is null where the mean size is within the margin. Agreement between methods doesn't show that they're right.", "quantities": [{"quantity": "In 3d5/2 binding energy from the clean face's vacuum level, in eV", "methods_and_checks": ["Plane-wave PAW DFT in VASP 6.6.1, as the difference of total energies with and without a core hole, corrected on a surface for the hole's periodic images. Each functional takes the same structure, which r²SCAN+rVV10 in our DFT code relaxed, mostly from a learned potential's proposal. Each element's binding energies are tied to one measured line, so the functionals' agreement on their size shows little, and it's their changes between members that test them. The runs have a frozen core, and on our test molecules r²SCAN's 2p shifts of Al, Si, P and S were on average 6 to 7% larger than all-electron PySCF's, by up to 0.6 eV, and some metals' were off by as large a share or more. A small shift whose initial- and final-state parts nearly cancel can be off by a larger one. A member with unlike atoms of an element gives the sort that its note names. Unless the quantity names an element, that atom can be of another element from one member to the next, as the one that binds comes first. Outside metals each face has its own zero, its vacuum level, so a change of binding energy between faces includes that of their potentials, and spectra wouldn't show it as it stands. Members can differ in their site and coverage, and their own records have the known errors."], "members": [{"member": "bare α-Al₂O₃(0001)", "note": "3d5/2 of In in InCl3, bonded to 3 Cl, and to 3 O of the surface; its sort is unchecked against measurements", "r²SCAN": 451.24, "HSE06": 451.28, "PBEsol": 451.02}, {"member": "hydroxylated α-Al₂O₃(0001), with 15.3 bridging OH per nm²", "note": "3d5/2 of In in InCl3, bonded to 3 Cl, and to 2 O of the surface; its own record has a doubt; its sort is unchecked against measurements", "r²SCAN": 449.37, "HSE06": 449.37, "PBEsol": 449.2}], "agreement": {"margin": 0.1, "all methods": {"on_each_member's_sign": {"agree": 2, "disagree": 0}, "on_each_pair's_order": {"agree": 1, "disagree": 0}}, "HSE06 against r²SCAN": {"on_each_member's_sign": {"agree": 2, "disagree": 0}, "on_each_pair's_order": {"agree": 1, "disagree": 0}, "mean_difference": 0.02, "mean_absolute_difference_as_percent_of_the_mean_size": 0.0, "mean_absolute_difference_in_changes_between_members_as_percent_of_their_mean_size": 2.1}, "PBEsol against r²SCAN": {"on_each_member's_sign": {"agree": 2, "disagree": 0}, "on_each_pair's_order": {"agree": 1, "disagree": 0}, "mean_difference": -0.195, "mean_absolute_difference_as_percent_of_the_mean_size": 0.0, "mean_absolute_difference_in_changes_between_members_as_percent_of_their_mean_size": 2.7}}}, {"quantity": "shift from free InCl3's In bonded to 3 Cl, in eV", "methods_and_checks": ["Plane-wave PAW DFT in VASP 6.6.1, as the difference of total energies with and without a core hole, corrected on a surface for the hole's periodic images. Each functional takes the same structure, which r²SCAN+rVV10 in our DFT code relaxed, mostly from a learned potential's proposal. Each element's binding energies are tied to one measured line, so the functionals' agreement on their size shows little, and it's their changes between members that test them. The runs have a frozen core, and on our test molecules r²SCAN's 2p shifts of Al, Si, P and S were on average 6 to 7% larger than all-electron PySCF's, by up to 0.6 eV, and some metals' were off by as large a share or more. A small shift whose initial- and final-state parts nearly cancel can be off by a larger one. A member with unlike atoms of an element gives the sort that its note names. Unless the quantity names an element, that atom can be of another element from one member to the next, as the one that binds comes first. Outside metals each face has its own zero, its vacuum level, so a change of binding energy between faces includes that of their potentials, and spectra wouldn't show it as it stands. Members can differ in their site and coverage, and their own records have the known errors."], "members": [{"member": "bare α-Al₂O₃(0001)", "note": "3d5/2 of In in InCl3, bonded to 3 Cl, and to 3 O of the surface; counted from free InCl3's In bonded to 3 Cl; its sort is unchecked against measurements", "r²SCAN": -2.06, "HSE06": -2.06, "PBEsol": -2.13}, {"member": "hydroxylated α-Al₂O₃(0001), with 15.3 bridging OH per nm²", "note": "3d5/2 of In in InCl3, bonded to 3 Cl, and to 2 O of the surface; counted from free InCl3's In bonded to 3 Cl; its own record has a doubt; its sort is unchecked against measurements", "r²SCAN": -3.93, "HSE06": -3.96, "PBEsol": -3.96}], "agreement": {"margin": 0.1, "all methods": {"on_each_member's_sign": {"agree": 2, "disagree": 0}, "on_each_pair's_order": {"agree": 1, "disagree": 0}}, "HSE06 against r²SCAN": {"on_each_member's_sign": {"agree": 2, "disagree": 0}, "on_each_pair's_order": {"agree": 1, "disagree": 0}, "mean_difference": -0.015, "mean_absolute_difference_as_percent_of_the_mean_size": 0.5, "mean_absolute_difference_in_changes_between_members_as_percent_of_their_mean_size": 1.6}, "PBEsol against r²SCAN": {"on_each_member's_sign": {"agree": 2, "disagree": 0}, "on_each_pair's_order": {"agree": 1, "disagree": 0}, "mean_difference": -0.05, "mean_absolute_difference_as_percent_of_the_mean_size": 1.7, "mean_absolute_difference_in_changes_between_members_as_percent_of_their_mean_size": 2.1}}}, {"quantity": "Cl 2p3/2 binding energy from the clean face's vacuum level, in eV", "methods_and_checks": ["Plane-wave PAW DFT in VASP 6.6.1, as the difference of total energies with and without a core hole, corrected on a surface for the hole's periodic images. Each functional takes the same structure, which r²SCAN+rVV10 in our DFT code relaxed, mostly from a learned potential's proposal. Each element's binding energies are tied to one measured line, so the functionals' agreement on their size shows little, and it's their changes between members that test them. The runs have a frozen core, and on our test molecules r²SCAN's 2p shifts of Al, Si, P and S were on average 6 to 7% larger than all-electron PySCF's, by up to 0.6 eV, and some metals' were off by as large a share or more. A small shift whose initial- and final-state parts nearly cancel can be off by a larger one. A member with unlike atoms of an element gives the sort that its note names. Unless the quantity names an element, that atom can be of another element from one member to the next, as the one that binds comes first. Outside metals each face has its own zero, its vacuum level, so a change of binding energy between faces includes that of their potentials, and spectra wouldn't show it as it stands. Members can differ in their site and coverage, and their own records have the known errors."], "members": [{"member": "bare α-Al₂O₃(0001)", "note": "2p3/2 of Cl in InCl3, bonded to In, and to Al of the surface; its sort is unchecked against measurements", "r²SCAN": 205.25, "HSE06": 205.25, "PBEsol": 205.2}, {"member": "hydroxylated α-Al₂O₃(0001), with 15.3 bridging OH per nm²", "note": "2p3/2 of Cl in InCl3, bonded to In; its own record has a doubt; its sort is unchecked against measurements", "r²SCAN": 202.45, "HSE06": 202.42, "PBEsol": 202.5}], "agreement": {"margin": 0.1, "all methods": {"on_each_member's_sign": {"agree": 2, "disagree": 0}, "on_each_pair's_order": {"agree": 1, "disagree": 0}}, "HSE06 against r²SCAN": {"on_each_member's_sign": {"agree": 2, "disagree": 0}, "on_each_pair's_order": {"agree": 1, "disagree": 0}, "mean_difference": -0.015, "mean_absolute_difference_as_percent_of_the_mean_size": 0.0, "mean_absolute_difference_in_changes_between_members_as_percent_of_their_mean_size": 1.1}, "PBEsol against r²SCAN": {"on_each_member's_sign": {"agree": 2, "disagree": 0}, "on_each_pair's_order": {"agree": 1, "disagree": 0}, "mean_difference": 0.0, "mean_absolute_difference_as_percent_of_the_mean_size": 0.0, "mean_absolute_difference_in_changes_between_members_as_percent_of_their_mean_size": 3.6}}}, {"quantity": "shift from free InCl3's Cl bonded to In, in eV", "methods_and_checks": ["Plane-wave PAW DFT in VASP 6.6.1, as the difference of total energies with and without a core hole, corrected on a surface for the hole's periodic images. Each functional takes the same structure, which r²SCAN+rVV10 in our DFT code relaxed, mostly from a learned potential's proposal. Each element's binding energies are tied to one measured line, so the functionals' agreement on their size shows little, and it's their changes between members that test them. The runs have a frozen core, and on our test molecules r²SCAN's 2p shifts of Al, Si, P and S were on average 6 to 7% larger than all-electron PySCF's, by up to 0.6 eV, and some metals' were off by as large a share or more. A small shift whose initial- and final-state parts nearly cancel can be off by a larger one. A member with unlike atoms of an element gives the sort that its note names. Unless the quantity names an element, that atom can be of another element from one member to the next, as the one that binds comes first. Outside metals each face has its own zero, its vacuum level, so a change of binding energy between faces includes that of their potentials, and spectra wouldn't show it as it stands. Members can differ in their site and coverage, and their own records have the known errors."], "members": [{"member": "bare α-Al₂O₃(0001)", "note": "2p3/2 of Cl in InCl3, bonded to In, and to Al of the surface; counted from free InCl3's Cl bonded to In; its sort is unchecked against measurements", "r²SCAN": -0.68, "HSE06": -0.68, "PBEsol": -0.75}, {"member": "hydroxylated α-Al₂O₃(0001), with 15.3 bridging OH per nm²", "note": "2p3/2 of Cl in InCl3, bonded to In; counted from free InCl3's Cl bonded to In; its own record has a doubt; its sort is unchecked against measurements", "r²SCAN": -3.47, "HSE06": -3.51, "PBEsol": -3.45}], "agreement": {"margin": 0.1, "all methods": {"on_each_member's_sign": {"agree": 2, "disagree": 0}, "on_each_pair's_order": {"agree": 1, "disagree": 0}}, "HSE06 against r²SCAN": {"on_each_member's_sign": {"agree": 2, "disagree": 0}, "on_each_pair's_order": {"agree": 1, "disagree": 0}, "mean_difference": -0.02, "mean_absolute_difference_as_percent_of_the_mean_size": 1.0, "mean_absolute_difference_in_changes_between_members_as_percent_of_their_mean_size": 1.4}, "PBEsol against r²SCAN": {"on_each_member's_sign": {"agree": 2, "disagree": 0}, "on_each_pair's_order": {"agree": 1, "disagree": 0}, "mean_difference": -0.025, "mean_absolute_difference_as_percent_of_the_mean_size": 2.2, "mean_absolute_difference_in_changes_between_members_as_percent_of_their_mean_size": 3.2}}}, {"quantity": "shift from the substrate's own line, of a surface atom that the species has changed, in eV", "methods_and_checks": ["Plane-wave PAW DFT in VASP 6.6.1, as the difference of total energies with and without a core hole, corrected on a surface for the hole's periodic images. Each functional takes the same structure, which r²SCAN+rVV10 in our DFT code relaxed, mostly from a learned potential's proposal. Each element's binding energies are tied to one measured line, so the functionals' agreement on their size shows little, and it's their changes between members that test them. The runs have a frozen core, and on our test molecules r²SCAN's 2p shifts of Al, Si, P and S were on average 6 to 7% larger than all-electron PySCF's, by up to 0.6 eV, and some metals' were off by as large a share or more. A small shift whose initial- and final-state parts nearly cancel can be off by a larger one. A member with unlike atoms of an element gives the sort that its note names. Unless the quantity names an element, that atom can be of another element from one member to the next, as the one that binds comes first. Outside metals each face has its own zero, its vacuum level, so a change of binding energy between faces includes that of their potentials, and spectra wouldn't show it as it stands. Members can differ in their site and coverage, and their own records have the known errors."], "members": [{"member": "bare α-Al₂O₃(0001)", "note": "1s of surface O bonded to 3 Al, and to In of the species; its sort is unchecked against measurements", "r²SCAN": 0.82, "HSE06": 0.86, "PBEsol": 0.79}, {"member": "hydroxylated α-Al₂O₃(0001), with 15.3 bridging OH per nm²", "note": "1s of surface O bonded to H and 2 Al, and to In of the species; its own record has a doubt; its sort is unchecked against measurements", "r²SCAN": 1.73, "HSE06": 1.74, "PBEsol": 1.58}], "agreement": {"margin": 0.1, "all methods": {"on_each_member's_sign": {"agree": 2, "disagree": 0}, "on_each_pair's_order": {"agree": 1, "disagree": 0}}, "HSE06 against r²SCAN": {"on_each_member's_sign": {"agree": 2, "disagree": 0}, "on_each_pair's_order": {"agree": 1, "disagree": 0}, "mean_difference": 0.025, "mean_absolute_difference_as_percent_of_the_mean_size": 2.0, "mean_absolute_difference_in_changes_between_members_as_percent_of_their_mean_size": 3.3}, "PBEsol against r²SCAN": {"on_each_member's_sign": {"agree": 2, "disagree": 0}, "on_each_pair's_order": {"agree": 1, "disagree": 0}, "mean_difference": -0.09, "mean_absolute_difference_as_percent_of_the_mean_size": 7.1, "mean_absolute_difference_in_changes_between_members_as_percent_of_their_mean_size": 13.2}}}]}